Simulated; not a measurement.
{"formula": "ZnSe", "space_group": "F-43m", "property": "a dopant's or impurity's charge states, levels and formation energy", "of": {"defect": "Ni on Zn's site"}, "series": ["Guests on Zn's site in ZnSe (F-43m)", "Ni on Zn's site in different crystals"], "results": {"r²SCAN": {"method": {"name": "r²SCAN supercell at one k-point, searched from several starting structures in PBEsol, corrected for its size, and set against HSE06's band edges, with the energies of the states that are stable or nearly so from a larger supercell of 128 atoms", "program": "VASP 6.6.1 for the supercells and the alignment of the band edges, and our DFT code for the host's permittivities, gap in HSE06 and competing phases, with our own scripts for the search, the relaxations and the size correction", "known_error": "As it's run here, against 45 measured levels of 3d metals on a site (19 in Si or Ge), this method was 0.21 eV off on average, or 17% of the gap (101% at worst), and mostly too high, where guessing mid-gap is 24% off. Any that it didn't find in the gap (8) count as at its edge. That missed our pass mark, since it often mistook the change from one guest to another. As it's run here, 30 levels of 3d metals were 0.19 eV from measured ones on average, or 22% of their mean depth, and mostly too high. Any that it didn't find in the gap (1) count as at its edge. The tests of the method as it's run here weren't blind: the calculation, and our rules for which values count, were refined after results on those cases had been seen, though nothing was fitted to them. With earlier builds and no larger supercell, a blind test passed our mark on 28 levels of Ti to Cu, nearly all in tetrahedral semiconductors, whose depths were 0.18 eV from measured ones on average (21% of the mean depth), though both in gaps of over 3.5 eV were 0.8 eV too high. Formation energies were checked only for 8 interstitial 3d metals in Si, and were 0.43 eV (16%) from measured ones on average, and mostly too low.", "formation_energies": "They are VASP's, all lowered by 0.02 eV, which is our DFT code's difference from it on single points at a charge of 0, each with its own elements. That is because VASP's PAW files here are lighter."}, "values": {"host_band_gap_in_HSE06_eV": 2.42, "stable_charges": [1, 0, -1], "further_charges_may_be_stable": true, "transition_levels": [{"charges": "+1/0", "above_valence_band_eV": 0.27, "below_conduction_band_eV": 2.15}, {"charges": "0/-1", "above_valence_band_eV": 1.84, "below_conduction_band_eV": 0.58}], "formation_energy_with_fermi_level_at_valence_band_top_eV": {"+1": 0.18, "0": 0.46, "-1": 2.29, "-2": 5.49}, "formation_energy_with_fermi_level_in_mid_gap_eV": 0.46, "growth_for_these_energies": {"favours_the_defect": "most", "chemical_potentials_from_elements_at_0_K_eV": {"Ni": -0.33, "Zn": -1.31}, "in_equilibrium_with": ["solid NiSe from the Materials Project"]}, "unpaired_electrons": {"+1": 3, "0": 2, "-1": 1}, "capture_of_a_carrier": {"charge_before": -1, "captures": "hole", "zero_phonon_line_eV": 1.84, "relaxation_energy_eV": 0.2, "mean_phonon_energy_meV": 21, "huang_rhys_factor": 9.2, "classical_barrier_to_nonradiative_capture_eV": 3.42, "emission_peak_if_radiative_eV": 1.64, "emission_width_at_300_K_eV": 0.24}}, "bader_charges": {"method": "Bader's partition of r²SCAN's density in our DFT code, on VASP's structures and spins, in units of e. They are usually much smaller than formal charges.", "by_the_cell's_charge": {"+1": {"guest": 0.73, "atom_that_it_replaces": 0.84, "nearest_neighbours": [{"element": "Se", "count": 4, "mean_charge": -0.74, "in_the_perfect_crystal": -0.84}]}, "0": {"guest": 0.72, "atom_that_it_replaces": 0.84, "nearest_neighbours": [{"element": "Se", "count": 4, "mean_charge": -0.81, "in_the_perfect_crystal": -0.84}]}, "−1": {"guest": 0.44, "atom_that_it_replaces": 0.84, "nearest_neighbours": [{"element": "Se", "count": 4, "mean_charge": -0.82, "in_the_perfect_crystal": -0.84}]}}}, "second_code": {"method": "Our DFT code repeated the stable states in r²SCAN as single points on VASP's structures and spins, with its own PAW files and its own energies of the elements. It then searched each for a lower electronic state, with the spin free and the atoms held. The structures, the band edges, any change in a larger supercell and any hydrogen-like estimate are taken from the first calculation, so those aren't checked.", "levels_above_valence_band": {"(+1/0)": {"VASP_eV": 0.27, "dft_eV": 0.26, "difference_as_percent_of_the_gap": -0.4}, "(0/−1)": {"VASP_eV": 1.84, "dft_eV": 1.86, "difference_as_percent_of_the_gap": 1.0}}, "formation_energy_from_the_elements_in_mid_gap": {"VASP_eV": 1.46, "dft_eV": 1.44, "difference_as_percent": -1.6}, "search_by_charge": {"+1": "It found no state more than 0.05 eV lower.", "0": "It found no state more than 0.05 eV lower.", "−1": "It found no state more than 0.05 eV lower."}}}, "HSE06": {"method": {"name": "HSE06 supercell at one k-point, with the atoms relaxed from where r²SCAN left them after a search in PBEsol, and corrected for its size, with r²SCAN's changes of energy in a larger supercell of 128 atoms", "program": "Our DFT code, after the semilocal runs in VASP 6.6.1, with our own scripts for the search, the relaxations and the size correction", "known_error": "As it's run here, against 45 measured levels of 3d metals on a site (19 in Si or Ge), this method was 0.18 eV off on average, or 16% of the gap (101% at worst), where guessing mid-gap is 24% off. Any that it didn't find in the gap (7) count as at its edge. That missed our pass mark, since it often mistook the change from one guest to another. As it's run here, 30 levels of 3d metals were 0.18 eV from measured ones on average, or 21% of their mean depth. Any that it didn't find in the gap (5) count as at its edge. The tests of the method as it's run here weren't blind: the calculation, and our rules for which values count, were refined after results on those cases had been seen, though nothing was fitted to them."}, "values": {"host_band_gap_eV": 2.42, "stable_charges": [0, -1], "transition_levels": [{"charges": "0/-1", "above_valence_band_eV": 1.8, "below_conduction_band_eV": 0.62}], "capture_of_a_carrier": {"charge_before": -1, "captures": "hole", "zero_phonon_line_eV": 1.8, "relaxation_energy_eV": 0.22, "mean_phonon_energy_meV": 23, "huang_rhys_factor": 9.8, "classical_barrier_to_nonradiative_capture_eV": 2.82, "emission_peak_if_radiative_eV": 1.58, "emission_width_at_300_K_eV": 0.26}}}, "DD-RSH-CAM": {"method": {"name": "DD-RSH-CAM supercell at one k-point, with the atoms relaxed from where r²SCAN left them after a search in PBEsol, and corrected for its size, with r²SCAN's changes of energy in a larger supercell of 128 atoms", "program": "Our DFT code, after the semilocal runs in VASP 6.6.1, with our own scripts for the search, the relaxations and the size correction", "known_error": "As it's run here, against 42 measured levels of 3d metals on a site (19 in Si or Ge), this method was 0.23 eV off on average, or 19% of the gap (89% at worst), where guessing mid-gap is 24% off. Any that it didn't find in the gap (7) count as at its edge. That missed our pass mark, since it often mistook the change from one guest to another. It gave no value for 3 more. As it's run here, 27 levels of 3d metals were 0.44 eV from measured ones on average, or 51% of their mean depth. We count that as a miss. Any that it didn't find in the gap (7) count as at its edge. It gave no value for 3 more, which may be the harder ones. The tests of the method as it's run here weren't blind: the calculation, and our rules for which values count, were refined after results on those cases had been seen, though nothing was fitted to them."}, "values": {"host_band_gap_eV": 3.08, "stable_charges": [0], "transition_levels": []}}}, "agreement": "The functionals r²SCAN, HSE06 and DD-RSH-CAM disagree on whether this defect can turn positive (a donor level) or negative (an acceptor level): in r²SCAN it is stable at a charge of +1, 0 and −1; in HSE06 at 0 and −1; in DD-RSH-CAM at 0. A level counts here however deep it is, and needn't dope the crystal. Further charges may be stable in r²SCAN. The one level that can be compared is (0/−1): r²SCAN and HSE06 put it 76% and 74% of the way up their gaps, and differ by 2% of the gap. These results aren't independent: the hybrids start from r²SCAN's structures and spins, or from each other's, and try no other charge, and r²SCAN takes HSE06's band edges.", "formation_energy_from_the_elements_in_mid_gap": {"about": "The guest comes from its element at 0 K, and any atom that it replaces returns to its own, so no compound limits their chemical potentials. The Fermi level is in the middle of HSE06's gap, and each method has its own lowest charge there. The elements have r²SCAN's structures and magnetic orders in each method, but for weak moments and moves worth under 0.05 eV, and any change that r²SCAN found in a larger supercell is added in each. Unless it's noted otherwise, the r²SCAN and rev-vdW-DF2 values are VASP's, shifted by our DFT code's difference from it on single points in r²SCAN. The HSE06 value comes from the same code and supercells as its levels, with no dispersion forces. The rev-vdW-DF2 value comes from single points in VASP on r²SCAN's structures and spins, at each charge within 0.5 eV of the lowest in r²SCAN. HSE06's and rev-vdW-DF2's formation energies haven't been checked against measurements. HSE06's value rests on elemental Ni, and a hybrid is poorly suited to a magnetic metal.", "r²SCAN": {"program": "VASP, shifted towards our DFT code", "charge": 0, "energy_eV": 1.44}, "HSE06": {"program": "our DFT code", "charge": 0, "energy_eV": 0.81, "by_charge_with_fermi_level_at_valence_band_top_eV": {"0": 0.81, "−1": 2.61}}, "rev-vdW-DF2": {"program": "VASP, shifted towards our DFT code", "charge": 0, "energy_eV": 1.73}, "agreement": {"on_the_sign": "they agree", "spread_eV": 0.92, "spread_as_percent_of_the_mean_size": 69}}, "explaining_quantities": {"about": "These are for the first supercell, and the charges that came out stable, except those whose energy is only an estimate. Each functional relaxes from the last one's structure, and stops once it's predicted to gain under 8 meV more (16 in r²SCAN, after its first step), so distances may be a few hundredths of an Å off its own minimum, or still the last one's. One k-point can split bonds that should be equal, by as much as 6% for a soft centre in a narrow gap, and so a splitting of that size doesn't show a real distortion. A guest's move off its site may be false too. Orbitals are Kohn–Sham ones at the supercell's one k-point, which misses the band edges, and count from that functional's own valence-band top with no correction for the cell's charge, so they aren't transition levels. The nearest atoms needn't all be bonded.", "host_band_edges_on_r²SCAN's_structure_with_the_mean_potentials_aligned": {"r²SCAN": {"valence_band_top_eV": 0.0, "conduction_band_bottom_eV": 1.86}, "HSE06": {"valence_band_top_eV": -0.34, "conduction_band_bottom_eV": 2.08}}, "host_static_permittivity_in_r²SCAN_principal_values": [9.5, 9.5, 9.5], "r²SCAN": {"moments_and_shares": "within VASP's atomic spheres", "nearest_atoms_of_the_replaced_atom_Å": {"Se": [2.45, 2.45, 2.46, 2.46]}, "by_charge": {"+1": {"nearest_atoms_Å": {"Se": [2.39, 2.39, 2.39, 2.39]}, "guest_off_its_site_Å": 0.07, "largest_move_of_a_host_atom_Å": 0.11, "the_cell's_moment_μB": 3, "moment_on_the_guest_μB": 1.48, "highest_filled_orbital": {"eV": -0.07, "percent_on_the_guest": 3}, "lowest_empty_orbital": {"eV": 0.28, "percent_on_the_guest": 40}}, "0": {"nearest_atoms_Å": {"Se": [2.4, 2.4, 2.44, 2.44]}, "guest_off_its_site_Å": 0.11, "largest_move_of_a_host_atom_Å": 0.09, "the_cell's_moment_μB": 2, "moment_on_the_guest_μB": 1.43, "highest_filled_orbital": {"eV": -0.02, "percent_on_the_guest": 4}, "lowest_empty_orbital": {"eV": 1.08, "percent_on_the_guest": 80}}, "-1": {"nearest_atoms_Å": {"Se": [2.38, 2.39, 2.4, 2.4]}, "guest_off_its_site_Å": 0.03, "largest_move_of_a_host_atom_Å": 0.08, "the_cell's_moment_μB": 1, "moment_on_the_guest_μB": 0.89, "highest_filled_orbital": {"eV": 1.71, "percent_on_the_guest": 86}, "lowest_empty_orbital": {"eV": 2.44, "percent_on_the_guest": 87}}}}, "HSE06": {"moments_and_shares": "Hirshfeld's and Voronoi's, in our DFT code", "nearest_atoms_of_the_replaced_atom_Å": {"Se": [2.45, 2.45, 2.46, 2.46]}, "by_charge": {"0": {"nearest_atoms_Å": {"Se": [2.42, 2.42, 2.44, 2.44]}, "guest_off_its_site_Å": 0.11, "largest_move_of_a_host_atom_Å": 0.09, "the_cell's_moment_μB": 2, "moment_on_the_guest_μB": 1.63, "highest_filled_orbital": {"eV": -0.09, "percent_on_the_guest": 1}, "lowest_empty_orbital": {"eV": 2.23, "percent_on_the_guest": 75}}, "-1": {"nearest_atoms_Å": {"Se": [2.41, 2.41, 2.43, 2.43]}, "guest_off_its_site_Å": 0.05, "largest_move_of_a_host_atom_Å": 0.08, "the_cell's_moment_μB": 1, "moment_on_the_guest_μB": 0.95, "highest_filled_orbital": {"eV": 1.06, "percent_on_the_guest": 66}, "lowest_empty_orbital": {"eV": 3.6, "percent_on_the_guest": 1}}}}, "DD-RSH-CAM": {"moments_and_shares": "Hirshfeld's and Voronoi's, in our DFT code", "nearest_atoms_of_the_replaced_atom_Å": {"Se": [2.45, 2.45, 2.46, 2.46]}, "by_charge": {"0": {"nearest_atoms_Å": {"Se": [2.47, 2.47, 2.48, 2.48]}, "guest_off_its_site_Å": 0.09, "largest_move_of_a_host_atom_Å": 0.08, "the_cell's_moment_μB": 2, "moment_on_the_guest_μB": 1.88, "highest_filled_orbital": {"eV": -0.1, "percent_on_the_guest": 1}, "lowest_empty_orbital": {"eV": 4.21, "percent_on_the_guest": 1}}}}}, "structure": {"host": {"relaxed_in": "r²SCAN", "relaxed_by": "our DFT code", "cell": {"a": 5.667}, "sites": [["Zn", "4a", 0, 0, 0], ["Se", "4c", 0.25, 0.25, 0.25]], "starting_structure": "a measured one from the Crystallography Open Database"}, "defect_in_r²SCAN": {"supercell_vectors_Å": [[-8.5, 0.0, 8.5], [0.0, 8.5, 8.5], [-8.5, 8.5, 0.0]], "the_16_nearest_atoms_from_the_guest_by_charge_Å": {"+1": [["Se", 1.4, -1.32, -1.41], ["Se", -1.41, -1.32, 1.4], ["Se", -1.36, 1.43, -1.35], ["Se", 1.35, 1.43, 1.35], ["Zn", 2.84, -2.76, 0.02], ["Zn", 0.01, -2.76, 2.84], ["Zn", -0.03, -2.76, -2.85], ["Zn", -2.85, -2.76, -0.03], ["Zn", 2.83, 0.06, 2.83], ["Zn", -2.83, 0.06, -2.83], ["Zn", 2.85, 0.12, -2.86], ["Zn", -2.86, 0.12, 2.85], ["Zn", -0.03, 2.91, 2.83], ["Zn", 2.83, 2.91, -0.03], ["Zn", 0.02, 2.91, -2.83], ["Zn", -2.84, 2.91, 0.02]], "0": [["Se", 1.45, 1.25, 1.45], ["Se", -1.44, 1.27, -1.45], ["Se", 1.38, -1.48, -1.35], ["Se", -1.36, -1.48, 1.38], ["Zn", -2.84, 2.72, -0.01], ["Zn", 2.85, 2.71, 0.01], ["Zn", 0.02, 2.71, 2.85], ["Zn", -0.01, 2.72, -2.84], ["Zn", -2.81, -0.1, 2.82], ["Zn", 2.82, -0.1, -2.81], ["Zn", -2.86, -0.13, -2.86], ["Zn", 0.01, -2.92, -2.81], ["Zn", -2.81, -2.92, 0.0], ["Zn", 2.87, -0.13, 2.87], ["Zn", 2.83, -2.92, 0.01], ["Zn", 0.01, -2.92, 2.83]], "-1": [["Se", -1.39, 1.34, -1.39], ["Se", 1.39, 1.35, 1.4], ["Se", 1.35, -1.44, -1.36], ["Se", -1.36, -1.43, 1.36], ["Zn", 2.78, -0.07, -2.79], ["Zn", -2.79, -0.06, 2.79], ["Zn", 2.8, 2.79, 0.04], ["Zn", -2.81, 2.79, -0.04], ["Zn", -0.05, 2.79, -2.81], ["Zn", 0.04, 2.79, 2.81], ["Zn", 2.81, 0.0, 2.81], ["Zn", -2.81, 0.0, -2.81], ["Zn", 2.8, -2.85, -0.03], ["Zn", -0.03, -2.85, 2.8], ["Zn", -2.8, -2.84, 0.02], ["Zn", 0.02, -2.85, -2.81]]}}}, "notes": {"on all the methods": ["Charges from +2 to −2 were calculated, in a supercell of 54 atoms whose images lie 12.0 Å apart. There, at one mean-value k-point, away from Γ, VASP relaxed 35 defect structures with PBEsol, and then, with r²SCAN, the best at each charge that the defect held. A relaxation stops, often at its first step in the second functional, once it is predicted to gain under 4 meV more in the first or 8 meV in the second (16 after its first step), and that gain is counted. One that runs out of steps may have up to 50 meV left. The size correction (after Kumagai and Oba) uses a static permittivity of 9.5. Of the structures in PBEsol, 12 began from random distortions, at charges of +1, 0 and −1. Where PBEsol left other forms near the best there, the lowest few were relaxed in r²SCAN too. That stage found no clearly lower state that is counted.", "An electron that might trap itself beside it wasn't sought.", "Only the nearest neighbours are listed, so longer bonds may be left out.", "Every value leaves out spin–orbit coupling, which in r²SCAN narrows the host's gap by 0.12 eV (7%).", "The host was relaxed with its symmetry kept. On a coarser k-mesh that both codes took, VASP's gap with the supercell's PAW files differs from our DFT code's in HSE06 by −0.020 eV (−0.8%), and in DD-RSH-CAM by −0.033 eV (−1.1%).", "DD-RSH-CAM's share of exact exchange comes from the electronic permittivity in r²SCAN, and wasn't made self-consistent. Fitted to the screening in the random-phase approximation on r²SCAN's bands, its inverse range is 1.23 Å⁻¹.", "The search can still miss a lower structure. In 91 settled defects of a random sample, twelve further random starting structures at each charge that they held lowered the least energy at some Fermi level by over 0.1 eV in 11, in r²SCAN's first supercell. The median of those falls was 0.4 eV (17% of the gap), and the largest 1.9 eV. Counting unstable charges too, 27 of 424 states fell by over 0.1 eV. This record's values include no such further random structures.", "To scale any error here, 0.1 eV is 4.1% of this crystal's gap in HSE06. The tests and other runs of ours that the methods' notes cite mostly used earlier builds of the programs."], "on r²SCAN": ["Aligned by the mean electrostatic potential, HSE06's valence-band top lies 0.34 eV below r²SCAN's, and its conduction-band bottom 0.22 eV above r²SCAN's, whose gap is 1.86 eV with the supercell's settings. Unless it is said below, a deep level stays put while those edges move, so its depth changes by that edge's shift.", "With r²SCAN, VASP also relaxed the states that are stable or nearly so in a larger supercell, of 128 atoms whose images lie 16.0 Å apart, and corrected them likewise. That changed their energies by −0.01 eV at +1, +0.04 eV at 0 and +0.02 eV at −1. The results include those changes, while the structures and the relaxation that follows a capture are the first cell's. Any other charge takes the change of the nearest one that was repeated. Counting from the valence-band top, the first cell alone gave (+1/0) at 0.22 eV; (0/−1) at 1.86 eV.", "At a charge of 0, with two unpaired electrons and 80% of the atoms' spin on one Ni, it has 4 Se at 2.40 to 2.44 Å, where Zn had 4 Se at 2.45 Å. At a charge of −1, with one unpaired electron and 90% of the atoms' spin on one Ni, it has 4 Se at 2.39 Å, where Zn had 4 Se at 2.45 Å. At a charge of +1, with three unpaired electrons and 59% of the atoms' spin on one Ni, it has 4 Se at 2.39 Å, where Zn had 4 Se at 2.45 Å.", "At a charge of −1 the defect can capture a hole from the valence-band top, which frees 1.84 eV. The atoms then move, by 2.2 amu^½ Å in mass-weighted distance, and give 0.20 eV to phonons, so the emission peaks at 1.64 eV. Of that relaxation, 0.09 eV is the correction for the cell's size, mostly for the ions' polarisation beyond it. The motion and its forces are only those within the cell. By the forces that set off that motion, the phonons' mean energy is 21 meV, and so the Huang–Rhys factor is 9.2. That makes the band 0.15 eV wide at half its height in the cold, and 0.24 eV at 300 K. The two states' parabolas cross 3.4 eV up, which is the classical barrier to capture without light. Any error in HSE06's gap passes into these energies. Stiff modes rule the phonons' mean energy, so the Huang–Rhys factor is a lower bound. This isn't the light of a transition within Ni's own d or f shells, which wasn't calculated. In our tests of an earlier version of this method in GaN, emission peaks were 0.15 to 0.9 eV too low, or 4 to 26% of its gap.", "Where Ni has a partly filled d or f shell, its levels are less sure, since r²SCAN misplaces such a shell. At a charge of +2 a state with two unpaired electrons lay lowest in PBEsol, but had some of its charge in a band. So the one that was kept, with no unpaired electrons, may be an excited state, and that charge more stable than it seems.", "No formation energy is given at a charge of +2, where the spin that lay lowest in PBEsol had some of its charge in a band, so that the one that was kept may be an excited state.", "With the Fermi level less than 0.13 eV below the conduction-band bottom its energy is below zero, so it would form until it had pushed the Fermi level back.", "The level (+1/0) lies inside r²SCAN's own valence band, and would leave the gap if it moved with that edge to HSE06's. HSE06 often makes so wide a gap too narrow, by a few tenths of an eV or, in the widest, by over 2 eV, so levels may lie further from one edge or both than is given, and one just inside the true gap may be missed. The edges' error also passes into the formation energies of charged states, and of those with a shallow or localised carrier.", "The chemical potentials rest on energies at 0 K in r²SCAN, by our DFT code, of the elements, the host and any competing phases, each relaxed within its symmetry and searched for lower magnetic states in small cells. Those phases were picked from lists of known and predicted crystals by earlier calculations and learned potentials' estimates, so one may have been missed. Unmeasured cells that seem to be only the host with a little of the guest weren't counted.", "The formation energy depends only on the difference between the two chemical potentials, and other pairs may give the same."], "on HSE06": ["Our DFT code then relaxed the perfect cell and six of the defect's structures in HSE06, on the same lattice. The perfect cell's atoms hardly moved. The valence-band top is the perfect cell's highest level, moved by HSE06's step from its k-point to the true top, and the gap of 2.4 eV is HSE06's by our DFT code.", "At each structure's end our DFT code searched for a lower electronic state, with the net spin free. The atoms were held in that search, so it can miss a state that is lower only once they have moved. At a charge of +2 it found a state 0.46 eV lower, with a net moment of 2.0 μB, which isn't counted, since a carrier is in a band or a wide orbital there, which gains too much by exchange with itself in so small a cell.", "With r²SCAN, VASP also relaxed the states that are stable or nearly so in a larger supercell, of 128 atoms whose images lie 16.0 Å apart, and corrected them likewise. That changed their energies by −0.01 eV at +1, +0.04 eV at 0 and +0.02 eV at −1. HSE06 wasn't run in that cell, and its energies at those charges are given the same changes. Any other charge takes the change of the nearest one that was repeated.", "As the Fermi level rises through the gap, the defect's charge goes from 0 to −1. (0/−1) lies 1.80 eV above the valence-band top and 0.62 eV below the conduction-band bottom. No positive state was found to be stable in the gap (though the crossing (+1/0) lies only 0.08 eV inside the valence band).", "Counting from the valence-band top, the study from r²SCAN's energies, in the same gap, has (+1/0) at 0.27 eV; (0/−1) at 1.84 eV.", "At a charge of 0, with two unpaired electrons and 81% of the atoms' spin on one Ni, it has 4 Se at 2.43 Å, where Zn had 4 Se at 2.45 Å. At a charge of −1, with one unpaired electron and 92% of the atoms' spin on one Ni, it has 4 Se at 2.42 Å, where Zn had 4 Se at 2.45 Å.", "The defect's own relaxation in HSE06 gained 0.03 eV at +2, 0.04 eV at +1, 0.00 eV at 0, 0.01 eV at −1 and 0.00 eV at −2.", "At a charge of −1 the defect can capture a hole from the valence-band top, which frees 1.80 eV. The atoms then move, by 2.1 amu^½ Å in mass-weighted distance, and give 0.22 eV to phonons, so the emission peaks at 1.58 eV. Of that relaxation, 0.10 eV is the correction for the cell's size, mostly for the ions' polarisation beyond it. The motion and its forces are only those within the cell. By the forces that set off that motion, the phonons' mean energy is 23 meV, and so the Huang–Rhys factor is 9.8. That makes the band 0.17 eV wide at half its height in the cold, and 0.26 eV at 300 K. The two states' parabolas cross 2.8 eV up, which is the classical barrier to capture without light. Any error in HSE06's gap passes into these energies. Stiff modes rule the phonons' mean energy, so the Huang–Rhys factor is a lower bound. This isn't the light of a transition within Ni's own d or f shells, which wasn't calculated. This hybrid's light, as it's calculated here, wasn't checked against measurement.", "Where Ni has a partly filled d or f shell, its levels are less sure, since its starting structures and spins come from semilocal functionals, and a hybrid too can misplace such a shell.", "HSE06 often makes so wide a gap too narrow, by a few tenths of an eV or, in the widest, by over 2 eV, so levels may lie further from one edge or both than is given, and one just inside the true gap may be missed."], "on DD-RSH-CAM": ["Our DFT code then relaxed the perfect cell and six of the defect's structures in DD-RSH-CAM, on the same lattice. The perfect cell's atoms hardly moved. The valence-band top is the perfect cell's highest level, moved by DD-RSH-CAM's step from its k-point to the true top, and the gap of 3.1 eV is DD-RSH-CAM's by our DFT code. DD-RSH-CAM's share of exact exchange falls from 100% at short range to 16% at long range, which is the inverse of the crystal's electronic permittivity, and is half way between at 0.4 Å.", "At each structure's end our DFT code searched for a lower electronic state, with the net spin free. The atoms were held in that search, so it can miss a state that is lower only once they have moved. At a charge of −2 it found a state 1.14 eV lower, with a net moment of 0.0 μB, which isn't counted, since a carrier is in a band or a wide orbital there, which gains too much by exchange with itself in so small a cell.", "With r²SCAN, VASP also relaxed the states that are stable or nearly so in a larger supercell, of 128 atoms whose images lie 16.0 Å apart, and corrected them likewise. That changed their energies by −0.01 eV at +1, +0.04 eV at 0 and +0.02 eV at −1. DD-RSH-CAM wasn't run in that cell, and its energies at those charges are given the same changes. Any other charge takes the change of the nearest one that was repeated.", "The defect is neutral at every Fermi level, with no level found in the gap. No positive state was found to be stable in the gap. No negative state was found to be stable in the gap (though the crossing (0/−1) lies only 0.17 eV inside the conduction band).", "Counting from the valence-band top, the study from r²SCAN's energies, in HSE06's gap of 2.4 eV, has (+1/0) at 0.27 eV; (0/−1) at 1.84 eV. That puts (+1/0) 2.15 eV and (0/−1) 0.58 eV below HSE06's conduction-band bottom.", "At a charge of 0, with two unpaired electrons and 94% of the atoms' spin on one Ni, it has 4 Se at 2.47 Å, where Zn had 4 Se at 2.45 Å.", "In DD-RSH-CAM some of the charge is in a band at a charge of +2 and +1, so those are left out.", "The defect's own relaxation in DD-RSH-CAM gained 0.04 eV at 0, 0.03 eV at −1 and 0.01 eV at −2.", "Where Ni has a partly filled d or f shell, its levels are less sure, since its starting structures and spins come from semilocal functionals, and a hybrid too can misplace such a shell.", "These further numbers aren't settled. A state at a charge of +1 isn't counted, since some of the charge is in a band. If it is counted, then by DD-RSH-CAM's own states, at +2, +1, 0, −1 and −2, (+1/0) lies 0.09 eV above the valence-band top. The energy of so spread a hole depends on the cell. At its one k-point, the perfect crystal's highest filled level lies 0.11 eV below the valence-band top, and the hole gains up to 0.26 eV by exchange with itself."]}, "run_times": ["HSE06 single point, with a search for lower states, in our DFT code, 2 runs (54 atoms): 14 to 34 s each on one H200.", "HSE06 relaxation, with a search for lower states, in our DFT code, 2 runs (54 atoms): 19 to 37 s each on one H200.", "HSE06 band edges of the host in our DFT code (2 atoms): 6 s on 16 vCPUs (AMD EPYC).", "HSE06 relaxation, with a search for lower states, in our DFT code, 5 runs (54 atoms): 23 to 48 s each on one H100.", "DD-RSH-CAM single point, with a search for lower states, in our DFT code (54 atoms): 23 s on one H100.", "DD-RSH-CAM relaxation, with a search for lower states, in our DFT code, 2 runs (54 atoms): 20 to 67 s each on one H100.", "DD-RSH-CAM band edges of the host in our DFT code (2 atoms): 9 s on 16 vCPUs (AMD EPYC).", "DD-RSH-CAM relaxation, with a search for lower states, in our DFT code, 5 runs (54 atoms): 71 to 175 s each on one H200.", "HSE06 relaxation, with a search for lower states, in our DFT code (54 atoms): 1,512 s on 8 vCPUs (AMD EPYC).", "HSE06 single point of a reference in our DFT code, 2 runs (1 to 2 atoms): 20 to 94 s each on 8 vCPUs (AMD EPYC).", "r²SCAN single point, with a search for lower states, in our DFT code, 4 runs (54 atoms): 41 to 194 s each on 8 vCPUs (AMD EPYC).", "r²SCAN single point of a reference in our DFT code, 2 runs (1 to 2 atoms): 4 s each on 8 vCPUs (AMD EPYC)."]}